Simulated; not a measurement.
{"material": "Pm-3m RbCaF₃(100) on Ia-3 AgSbF₆(100)", "family": "junctions of semiconductors and insulators", "design": {"substrate": "AgSbF6", "film": "RbCaF3", "fit": 1}, "method": "One abrupt interface between two stoichiometric slabs in vacuum, at 0 K, with the film strained to the substrate. Indices are on the axes of each space group's standard setting. Each crystal was relaxed beforehand in r²SCAN+rVV10 in VASP. The learned potential PET-MAD ranked its faces and endings, and with D3 chose the arrangement, and but for magnetic metals and some other magnets set the film's thinning and inner displacements and each slab's far face, which DFT holds as they are. r²SCAN+rVV10 in our DFT code (PAW, 480 eV, dipole correction) relaxed up to 6 Å on each side of the interface, and the same atoms of each slab alone, for up to three pairs of endings. The values are those of the pair with the highest work of separation less the cost of its two cuts, which is the potential's less what the bare slabs gain in DFT. Band edges are those of the unstrained bulk crystals in HSE06, plus any spin–orbit shift from r²SCAN in VASP, lined up by the atoms' potentials in each slab's middle, and followed to the interface along any field there.", "check_against_measurements": {"summary": "The valence offsets were compared with published measurements on 103 pairs, whatever face was measured, and the conduction offsets on 40, many of them derived from measured gaps. They were 0.91 and 0.93 eV off (root mean square). Half of the valence offsets were within 0.38 eV, but 19 missed by over 1 eV, and the worst by 3.9 eV. Sorted afterwards, those with a face that is said to be made neutral by a partly filled plane, or with a warning of a field, did no better than predicting no change, and those with a gap of over 6 eV were about 1.2 eV off. The work and the dipole are unchecked. About a fifth of the library was added after this comparison: most of its magnets, ordered alloys and semimetals, every crystal of over 24 atoms, and those with Pr, Nd or a noble gas.", "properties": {"valence offset": {"bar": "missed, with a mean error in a change of 0.92 eV, against a bar of 0.35 and 1.76 for predicting no change", "least_change_taken_as_resolved": "0.95 eV"}, "conduction offset": {"bar": "missed, with a mean error in a change of 0.70 eV, against a bar of 0.35 and 1.42 for predicting no change", "least_change_taken_as_resolved": "0.95 eV"}}}, "warnings": ["Only those faces of AgSbF₆ that have small cells were tried, so it may have one of lower energy.", "Nothing tests how far the two crystals would react in time, or whether this interface could be grown. Other faces, endings or oxygen contents can give very different values."], "caution": "Some of these results are doubtful; see the notes after them.", "substrate": {"formula": "AgSbF6", "space_group": "Ia-3", "lattice_lengths_A": [9.587, 9.587, 9.587], "face": "(100)", "cells_in_the_ending": 1, "outer_planes_before_relaxing": "Ag₂, F₄ at 1.0 Å, F₄ at 1.3 Å, F₄ at 1.8 Å (the cut goes through a plane of Ag₄, and leaves it partly filled, with Ag₂)", "on_the_relaxed_bare_face": "each element's outermost atom lies at a depth of 0.0 Å for F, 0.0 Å for Ag and 1.4 Å for Sb", "hse06_gap_eV": 3.34, "r2scan_rvv10_gap_without_spin_orbit_coupling_eV": 2.0, "spin_orbit_coupling_included": true, "bare_ionisation_energy_eV": 8.32, "bare_electron_affinity_eV": 4.98}, "film": {"formula": "RbCaF3", "space_group": "Pm-3m", "lattice_lengths_A": [4.438, 4.438, 4.438], "face": "(100)", "cells_in_the_ending": 1, "outer_planes_before_relaxing": "CaF₂, RbF at 2.2 Å", "on_the_relaxed_bare_face": "each element's outermost atom lies at a depth of 0.0 Å for F, 0.6 Å for Ca and 2.8 Å for Rb", "note": "The lattice lengths are the unstrained crystal's, and the bare levels the strained film's.", "hse06_gap_eV": 8.72, "r2scan_rvv10_gap_without_spin_orbit_coupling_eV": 7.38, "spin_orbit_coupling_included": true, "bare_ionisation_energy_eV": 8.35, "bare_electron_affinity_eV": -0.37}, "fit": "5 cells of RbCaF₃(100) on 1 of AgSbF₆(100), with [02-1] along [001], in 91.9 Å² and 253 atoms; the film is strained by −3.4% and −3.4% in the plane and +1.5% along its normal", "values": {"valence_offset_eV": -1.12, "conduction_offset_eV": 4.26, "work_of_separation_J_per_m2": 0.8, "shortest_distance_across_A": 2.38, "interface_dipole_eV": -1.09, "alignment": "straddling (type I), with the lower conduction edge in AgSbF₆ and the higher valence edge in AgSbF₆"}, "standard_errors": {}, "definitions": {"valence_offset_eV": "The film's valence edge less the substrate's.", "conduction_offset_eV": "The film's conduction edge less the substrate's.", "work_of_separation_J_per_m2": "The energy to part the interface into two relaxed slabs, with the film still strained.", "shortest_distance_across_A": "The shortest distance between an atom of the substrate and one of the film.", "interface_dipole_eV": "How far joining raises the film's levels against the substrate's, from where a common vacuum level puts them."}, "search": ["the learned potential PET-MAD, with D3's dispersion, relaxed 32 placings of 2 pairs of endings, and has a work of separation of 0.86 J/m² for this one", "AgSbF₆ ends, before relaxing and in one cell of its face, in Ag₂, F₄ at 1.0 Å, F₄ at 1.3 Å, F₄ at 1.8 Å (the cut goes through a plane of Ag₄, and leaves it partly filled, with Ag₂)", "RbCaF₃ ends, before relaxing and in one cell of its face, in CaF₂, RbF at 2.2 Å"], "other_endings": ["in the same DFT with RbCaF₃ ending in RbF, CaF₂ at 2.2 Å, which ranks 0.26 J/m² behind: valence offset −0.74 eV, conduction offset +4.64 eV, dipole −0.81 eV and work of separation 0.55 J/m², with a bare ionisation energy of 8.25 eV for RbCaF₃ and F–Ag nearest across (its joined cell's furthest atom, of Ag, moved 0.77 Å)"], "bonding": "shortest distance across 2.38 Å (F–Ag, the film's atom first); contacts within 1.17 times their covalent radii and 0.7 Å of both atoms' shortest: Ca–F 6.5 per nm² at 2.45–2.71 Å", "structure": {"cell_A": [[9.587, 0.0, 0.0], [0.0, 9.587, 0.0], [0.0, 0.0, 53.76]], "symbols": "Ag Ag F F F F F F F F F F F F Sb Sb Sb Sb F F F F F F F F F F F F Ag Ag Ag Ag F F F F F F F F F F F F Sb Sb Sb Sb F F F F F F F F F F F F Ag Ag Ag Ag F F F F F F F F F F F F Sb Sb Sb Sb F F F F F F F F F F F F Ag Ag Ag Ag F F F F F F F F F F F F Sb Sb Sb Sb F F F F F F F F F F F F Ag Ag Rb F Ca F F Rb F Ca F F Rb F Ca F F Rb F Ca F F Rb F Ca F F Rb F Ca F F Rb F Ca F F Rb F Ca F F Rb F Ca F F Rb F Ca F F Rb F Ca F F Rb F Ca F F Rb F Ca F F Rb F Ca F F Rb F Ca F F Rb F Ca F F Rb F Ca F F Rb F Ca F F Rb F Ca F F Rb F Ca F F Rb F Ca F F Rb F Ca F F Rb F Ca F F Rb F Ca F F Rb F Ca F F", "substrate_atoms": 128, "positions_from_the_learned_potential_A": [[7.29, 6.81, 7.06], [7.08, 2.76, 7.03], [8.57, 4.52, 6.99], [3.6, 0.52, 7.07], [5.8, 5.05, 6.98], [1.2, 9.05, 7.07], [0.63, 6.43, 7.47], [9.16, 1.59, 7.3], [5.22, 7.99, 7.28], [4.16, 3.14, 7.48], [1.48, 3.79, 7.8], [3.31, 5.79, 7.81], [8.22, 8.74, 7.7], [6.16, 0.84, 7.7], [0.16, 4.93, 8.49], [4.63, 4.65, 8.48], [0.11, 0.15, 8.42], [4.69, 9.43, 8.42], [8.26, 5.94, 9.19], [6.13, 3.64, 9.16], [1.5, 1.18, 9.19], [3.3, 8.4, 9.19], [9.0, 3.46, 9.46], [0.47, 8.28, 9.6], [4.33, 1.3, 9.6], [5.38, 6.12, 9.45], [1.2, 5.43, 10.0], [5.91, 8.8, 9.75], [3.61, 4.16, 10.0], [8.48, 0.79, 9.76], [2.61, 2.21, 11.05], [2.18, 7.37, 11.05], [7.02, 7.06, 11.0], [7.35, 2.51, 10.99], [3.7, 9.0, 11.9], [8.49, 5.38, 11.9], [1.09, 0.59, 11.9], [5.89, 4.21, 11.9], [5.38, 1.44, 12.25], [4.21, 6.24, 12.25], [0.59, 3.35, 12.25], [9.0, 8.15, 12.25], [6.24, 8.49, 12.76], [8.15, 1.09, 12.76], [3.35, 3.7, 12.76], [1.44, 5.89, 12.76], [4.79, 0.0, 13.34], [0.0, 0.0, 13.34], [4.79, 4.79, 13.34], [0.0, 4.79, 13.34], [3.35, 1.09, 13.93], [1.44, 8.49, 13.93], [6.24, 5.89, 13.93], [8.15, 3.7, 13.93], [4.21, 8.15, 14.44], [5.38, 3.35, 14.44], [9.0, 6.24, 14.44], [0.59, 1.44, 14.44], [5.89, 0.59, 14.79], [1.09, 4.21, 14.79], [8.49, 9.0, 14.79], [3.7, 5.38, 14.79], [7.19, 7.19, 15.74], [7.19, 2.4, 15.74], [2.4, 2.4, 15.74], [2.4, 7.19, 15.74], [8.49, 4.21, 16.7], [3.7, 0.59, 16.7], [5.89, 5.38, 16.7], [1.09, 9.0, 16.7], [0.59, 6.24, 17.04], [9.0, 1.44, 17.04], [5.38, 8.15, 17.04], [4.21, 3.35, 17.04], [1.44, 3.7, 17.55], [3.35, 5.89, 17.55], [8.15, 8.49, 17.55], [6.24, 1.09, 17.55], [0.0, 4.79, 18.14], [4.79, 4.79, 18.14], [0.0, 0.0, 18.14], [4.79, 0.0, 18.14], [8.15, 5.89, 18.73], [6.24, 3.7, 18.73], [1.44, 1.09, 18.73], [3.35, 8.49, 18.73], [9.0, 3.35, 19.23], [0.59, 8.15, 19.23], [4.21, 1.44, 19.23], [5.38, 6.24, 19.23], [1.09, 5.38, 19.58], [5.89, 9.0, 19.58], [3.7, 4.21, 19.58], [8.49, 0.59, 19.58], [2.37, 2.48, 20.55], [2.43, 7.12, 20.49], [7.15, 7.06, 20.6], [7.16, 2.35, 20.44], [3.64, 9.04, 21.4], [8.63, 5.42, 21.83], [0.92, 0.8, 21.47], [6.11, 4.38, 21.53], [5.34, 1.55, 21.77], [4.36, 6.38, 21.84], [0.7, 3.35, 22.13], [8.83, 8.31, 21.71], [6.19, 8.61, 22.28], [8.05, 1.26, 22.49], [3.64, 3.81, 22.43], [1.62, 5.86, 22.43], [4.73, 0.09, 22.81], [9.47, 0.07, 22.88], [5.02, 4.99, 22.96], [0.21, 4.84, 23.21], [3.27, 1.19, 23.34], [1.38, 8.51, 23.19], [6.39, 6.11, 23.61], [8.43, 3.85, 24.06], [4.14, 8.32, 24.02], [5.69, 3.58, 24.09], [9.33, 6.37, 24.26], [0.6, 1.29, 24.17], [5.7, 0.7, 24.34], [1.43, 4.29, 24.57], [8.49, 8.89, 24.32], [3.87, 5.55, 24.39], [3.79, 2.53, 25.28], [1.99, 7.94, 25.33], [5.79, 6.25, 46.62], [4.84, 9.12, 46.78], [4.83, 9.12, 44.54], [6.75, 8.17, 44.51], [3.86, 7.21, 44.52], [5.79, 6.25, 42.27], [4.83, 9.12, 42.28], [4.83, 9.12, 40.04], [6.75, 8.16, 40.04], [3.87, 7.2, 40.04], [5.79, 6.24, 37.79], [4.83, 9.12, 37.79], [4.83, 9.12, 35.53], [6.75, 8.16, 35.53], [3.87, 7.2, 35.53], [5.79, 6.24, 33.28], [4.83, 9.12, 33.28], [4.83, 9.12, 31.03], [6.75, 8.16, 31.03], [3.87, 7.2, 31.03], [5.82, 6.23, 28.76], [4.71, 9.18, 28.76], [4.89, 9.14, 26.52], [6.78, 8.25, 26.86], [3.75, 7.27, 26.76], [7.71, 0.49, 46.62], [6.75, 3.37, 46.78], [6.75, 3.37, 44.54], [8.67, 2.42, 44.51], [5.78, 1.46, 44.52], [7.71, 0.5, 42.27], [6.75, 3.37, 42.28], [6.75, 3.37, 40.04], [8.67, 2.41, 40.04], [5.79, 1.45, 40.04], [7.71, 0.49, 37.79], [6.75, 3.37, 37.79], [6.75, 3.37, 35.53], [8.67, 2.41, 35.53], [5.79, 1.45, 35.53], [7.71, 0.49, 33.28], [6.75, 3.37, 33.28], [6.75, 3.37, 31.03], [8.67, 2.41, 31.03], [5.79, 1.45, 31.03], [7.69, 0.5, 28.82], [6.76, 3.4, 28.77], [6.8, 3.39, 26.42], [8.6, 2.3, 26.84], [5.56, 1.6, 26.83], [1.96, 8.16, 46.62], [1.0, 1.45, 46.78], [0.99, 1.45, 44.54], [2.91, 0.5, 44.51], [0.03, 9.13, 44.52], [1.95, 8.17, 42.27], [1.0, 1.45, 42.28], [1.0, 1.45, 40.04], [2.92, 0.49, 40.04], [0.04, 9.12, 40.04], [1.96, 8.16, 37.79], [1.0, 1.45, 37.79], [1.0, 1.45, 35.53], [2.92, 0.49, 35.53], [0.04, 9.12, 35.53], [1.96, 8.16, 33.28], [1.0, 1.45, 33.28], [1.0, 1.45, 31.03], [2.92, 0.49, 31.03], [0.04, 9.12, 31.03], [1.93, 8.12, 28.91], [1.06, 1.35, 28.78], [0.93, 1.44, 26.56], [2.91, 0.48, 26.16], [0.32, 8.96, 26.75], [3.88, 2.41, 46.62], [2.92, 5.28, 46.78], [2.91, 5.29, 44.54], [4.83, 4.33, 44.51], [1.95, 3.38, 44.52], [3.87, 2.41, 42.27], [2.92, 5.29, 42.28], [2.92, 5.29, 40.04], [4.83, 4.33, 40.04], [1.96, 3.37, 40.04], [3.87, 2.41, 37.79], [2.92, 5.29, 37.79], [2.92, 5.29, 35.53], [4.83, 4.33, 35.53], [1.96, 3.37, 35.53], [3.87, 2.41, 33.28], [2.92, 5.29, 33.28], [2.92, 5.29, 31.03], [4.83, 4.33, 31.03], [1.96, 3.37, 31.03], [3.93, 2.44, 28.93], [2.92, 5.3, 28.8], [2.89, 5.25, 26.59], [4.82, 4.27, 26.72], [2.16, 3.21, 26.9], [0.04, 4.33, 46.62], [8.67, 7.2, 46.78], [8.66, 7.21, 44.54], [1.0, 6.25, 44.51], [7.7, 5.29, 44.52], [0.04, 4.33, 42.27], [8.67, 7.2, 42.28], [8.67, 7.2, 40.04], [1.0, 6.24, 40.04], [7.71, 5.29, 40.04], [0.04, 4.33, 37.79], [8.67, 7.2, 37.79], [8.67, 7.2, 35.53], [1.0, 6.24, 35.53], [7.71, 5.29, 35.53], [0.04, 4.33, 33.28], [8.67, 7.2, 33.28], [8.67, 7.2, 31.03], [1.0, 6.24, 31.03], [7.71, 5.29, 31.03], [9.56, 4.35, 28.78], [8.68, 7.21, 28.77], [8.61, 7.21, 26.45], [1.0, 6.27, 26.77], [7.68, 5.31, 26.78]], "relaxed_positions_A": [[7.29, 6.81, 7.06], [7.08, 2.76, 7.03], [8.57, 4.52, 6.99], [3.6, 0.52, 7.07], [5.8, 5.05, 6.98], [1.2, 9.05, 7.07], [0.63, 6.43, 7.47], [9.16, 1.59, 7.3], [5.22, 7.99, 7.28], [4.16, 3.14, 7.48], [1.48, 3.79, 7.8], [3.31, 5.79, 7.81], [8.22, 8.74, 7.7], [6.16, 0.84, 7.7], [0.16, 4.93, 8.49], [4.63, 4.65, 8.48], [0.11, 0.15, 8.42], [4.69, 9.43, 8.42], [8.26, 5.94, 9.19], [6.13, 3.64, 9.16], [1.5, 1.18, 9.19], [3.3, 8.4, 9.19], [9.0, 3.46, 9.46], [0.47, 8.28, 9.6], [4.33, 1.3, 9.6], [5.38, 6.12, 9.45], [1.2, 5.43, 10.0], [5.91, 8.8, 9.75], [3.61, 4.16, 10.0], [8.48, 0.79, 9.76], [2.61, 2.21, 11.05], [2.18, 7.37, 11.05], [7.02, 7.06, 11.0], [7.35, 2.51, 10.99], [3.7, 9.0, 11.9], [8.49, 5.38, 11.9], [1.09, 0.59, 11.9], [5.89, 4.21, 11.9], [5.38, 1.44, 12.25], [4.21, 6.24, 12.25], [0.59, 3.35, 12.25], [9.0, 8.15, 12.25], [6.24, 8.49, 12.76], [8.15, 1.09, 12.76], [3.35, 3.7, 12.76], [1.44, 5.89, 12.76], [4.79, 0.0, 13.34], [0.0, 0.0, 13.34], [4.79, 4.79, 13.34], [0.0, 4.79, 13.34], [3.35, 1.09, 13.93], [1.44, 8.49, 13.93], [6.24, 5.89, 13.93], [8.15, 3.7, 13.93], [4.21, 8.15, 14.44], [5.38, 3.35, 14.44], [9.0, 6.24, 14.44], [0.59, 1.44, 14.44], [5.89, 0.59, 14.79], [1.09, 4.21, 14.79], [8.49, 9.0, 14.79], [3.7, 5.38, 14.79], [7.19, 7.19, 15.74], [7.19, 2.4, 15.74], [2.4, 2.4, 15.74], [2.4, 7.19, 15.74], [8.49, 4.21, 16.7], [3.7, 0.59, 16.7], [5.89, 5.38, 16.7], [1.09, 9.0, 16.7], [0.59, 6.24, 17.04], [9.0, 1.44, 17.04], [5.38, 8.15, 17.04], [4.21, 3.35, 17.04], [1.44, 3.7, 17.55], [3.35, 5.89, 17.55], [8.15, 8.49, 17.55], [6.24, 1.09, 17.55], [0.0, 4.79, 18.14], [4.79, 4.79, 18.14], [0.0, 0.0, 18.14], [4.79, 0.0, 18.14], [8.15, 5.89, 18.73], [6.24, 3.7, 18.73], [1.44, 1.09, 18.73], [3.35, 8.49, 18.73], [9.0, 3.35, 19.23], [0.59, 8.15, 19.23], [4.21, 1.44, 19.23], [5.38, 6.24, 19.23], [1.09, 5.38, 19.58], [5.89, 9.0, 19.58], [3.7, 4.21, 19.58], [8.49, 0.59, 19.58], [2.45, 2.43, 20.64], [2.39, 7.16, 20.55], [7.11, 7.01, 20.67], [7.19, 2.39, 20.5], [3.66, 9.06, 21.37], [8.64, 5.39, 21.82], [0.9, 0.78, 21.46], [6.1, 4.4, 21.53], [5.34, 1.56, 21.76], [4.36, 6.38, 21.84], [0.69, 3.34, 22.11], [8.82, 8.3, 21.69], [6.19, 8.63, 22.29], [8.05, 1.24, 22.49], [3.64, 3.82, 22.42], [1.61, 5.84, 22.44], [4.72, 0.1, 22.8], [9.46, 0.04, 22.87], [5.01, 5.0, 22.97], [0.21, 4.81, 23.2], [3.25, 1.2, 23.29], [1.38, 8.49, 23.16], [6.38, 6.13, 23.59], [8.43, 3.82, 24.03], [4.13, 8.32, 23.99], [5.69, 3.6, 24.09], [9.32, 6.33, 24.26], [0.59, 1.26, 24.16], [5.67, 0.73, 24.33], [1.43, 4.25, 24.55], [8.49, 8.86, 24.29], [3.86, 5.57, 24.38], [3.8, 2.52, 25.3], [1.98, 7.9, 25.32], [5.79, 6.23, 46.62], [4.83, 9.1, 46.78], [4.83, 9.11, 44.54], [6.74, 8.15, 44.51], [3.86, 7.2, 44.52], [5.78, 6.23, 42.27], [4.83, 9.11, 42.28], [4.83, 9.11, 40.04], [6.75, 8.15, 40.04], [3.87, 7.19, 40.04], [5.79, 6.23, 37.79], [4.83, 9.11, 37.79], [4.83, 9.11, 35.53], [6.75, 8.15, 35.53], [3.87, 7.19, 35.53], [5.79, 6.23, 33.28], [4.83, 9.11, 33.28], [4.83, 9.11, 31.03], [6.75, 8.15, 31.03], [3.87, 7.19, 31.03], [5.82, 6.21, 28.79], [4.71, 9.16, 28.77], [4.89, 9.13, 26.54], [6.79, 8.25, 26.86], [3.75, 7.26, 26.76], [7.71, 0.48, 46.62], [6.75, 3.35, 46.78], [6.74, 3.36, 44.54], [8.66, 2.4, 44.51], [5.78, 1.44, 44.52], [7.7, 0.48, 42.27], [6.75, 3.35, 42.28], [6.75, 3.35, 40.04], [8.66, 2.39, 40.04], [5.79, 1.44, 40.04], [7.71, 0.48, 37.79], [6.75, 3.35, 37.79], [6.75, 3.35, 35.53], [8.66, 2.39, 35.53], [5.79, 1.44, 35.53], [7.71, 0.48, 33.28], [6.75, 3.35, 33.28], [6.75, 3.35, 31.03], [8.66, 2.39, 31.03], [5.79, 1.44, 31.03], [7.7, 0.48, 28.86], [6.76, 3.38, 28.77], [6.81, 3.36, 26.47], [8.6, 2.26, 26.85], [5.54, 1.6, 26.83], [1.96, 8.15, 46.62], [1.0, 1.43, 46.78], [0.99, 1.44, 44.54], [2.91, 0.48, 44.51], [0.02, 9.11, 44.52], [1.95, 8.15, 42.27], [1.0, 1.44, 42.28], [0.99, 1.44, 40.04], [2.91, 0.48, 40.04], [0.04, 9.11, 40.04], [1.95, 8.15, 37.79], [0.99, 1.44, 37.79], [0.99, 1.44, 35.53], [2.91, 0.48, 35.53], [0.04, 9.11, 35.53], [1.95, 8.15, 33.28], [0.99, 1.44, 33.28], [0.99, 1.44, 31.03], [2.91, 0.48, 31.03], [0.04, 9.11, 31.03], [1.93, 8.1, 28.93], [1.07, 1.33, 28.78], [0.94, 1.42, 26.57], [2.9, 0.46, 26.08], [0.33, 8.94, 26.72], [3.87, 2.4, 46.62], [2.92, 5.27, 46.78], [2.91, 5.27, 44.54], [4.83, 4.32, 44.51], [1.94, 3.36, 44.52], [3.87, 2.4, 42.27], [2.91, 5.27, 42.28], [2.91, 5.27, 40.04], [4.83, 4.31, 40.04], [1.95, 3.35, 40.04], [3.87, 2.39, 37.79], [2.91, 5.27, 37.79], [2.91, 5.27, 35.53], [4.83, 4.31, 35.53], [1.95, 3.35, 35.53], [3.87, 2.39, 33.28], [2.91, 5.27, 33.28], [2.91, 5.27, 31.03], [4.83, 4.31, 31.03], [1.95, 3.35, 31.03], [3.92, 2.43, 28.97], [2.92, 5.28, 28.8], [2.9, 5.23, 26.61], [4.83, 4.28, 26.7], [2.17, 3.19, 26.9], [0.04, 4.31, 46.62], [8.67, 7.19, 46.78], [8.66, 7.19, 44.54], [0.99, 6.24, 44.51], [7.69, 5.28, 44.52], [0.03, 4.32, 42.27], [8.67, 7.19, 42.28], [8.66, 7.19, 40.04], [0.99, 6.23, 40.04], [7.71, 5.27, 40.04], [0.04, 4.31, 37.79], [8.66, 7.19, 37.79], [8.66, 7.19, 35.53], [0.99, 6.23, 35.53], [7.71, 5.27, 35.53], [0.04, 4.31, 33.28], [8.66, 7.19, 33.28], [8.66, 7.19, 31.03], [0.99, 6.23, 31.03], [7.71, 5.27, 31.03], [9.57, 4.34, 28.82], [8.67, 7.19, 28.77], [8.61, 7.19, 26.47], [1.0, 6.25, 26.75], [7.7, 5.28, 26.78]], "largest_force_eV_per_A": 0.046}, "notes_on_the_results": {"warnings": ["AgSbF₆'s bare levels, and so the dipole, are those of its partly filled plane, and may be far from a real surface's. So may the line-up, where the crystals hardly bond.", "In the slab of RbCaF₃, the elements' potentials have shifted from the bulk's by amounts that differ by 0.51 eV, and their mean places its edges.", "The joined cell has rearranged, moving an atom of Ag in AgSbF₆ by 1.4 Å, and another search could end elsewhere.", "AgSbF₆ relaxed to a volume 6% under that of the measured structure from which it started."]}, "run_times": ["structure search with the learned potential PET-MAD and D3 (253 atoms): 1,100 s on 16 vCPUs (AMD EPYC).", "r²SCAN+rVV10 potentials and edges of a bulk crystal in our DFT code, 2 runs (5 to 32 atoms): 3 to 9 s each on 16 vCPUs (AMD EPYC).", "HSE06 band edges of a bulk crystal in our DFT code (32 atoms): 10 s on 60 vCPUs (AMD EPYC).", "HSE06 band edges of a bulk crystal in our DFT code (5 atoms): 7 s on 16 vCPUs (Intel Xeon).", "r²SCAN+rVV10 relaxation of a slab in our DFT code, 5 runs (125 to 253 atoms): 147 to 1,938 s each on 16 vCPUs (Intel Xeon).", "r²SCAN+rVV10 single point of a slab in our DFT code, 5 runs (125 to 253 atoms): 75 to 235 s each on 16 vCPUs (Intel Xeon)."]}